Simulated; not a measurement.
{"formula": "Pd2TiTe6", "space_group": "C2/m", "property": "optical response and colour of a metal", "method": {"name": "r²SCAN+rVV10", "program": "dft", "known_error": "In our tests on 21 metals, its reflectance near 633 nm missed the measured one by 4 percentage points in the median, but by 19 to 28 in copper, TiN and AuAl₂, and in an earlier test by 38 in VN."}, "notes": ["The spectrum is that of independent particles, without local fields or spin–orbit coupling. The free electrons' damping isn't calculated, but taken as 0.1 eV. The transitions between bands are smeared by 0.1 eV, and their lifetimes, which would smooth peaks and dips, are left out.", "A reflectance is a flat surface's at normal incidence, and the colour is that of its mirror reflection in daylight. They and ε are means over polarisations. The film is free-standing and has that mean ε, and the sunlight is AM1.5G. The sphere is far smaller than the wavelength, and a value for a range is a mean over photon energy.", "Local fields would change ε most for light polarised perpendicular to its layers.", "The lowest plasmon is taken as the first energy at which ε₁ rises through zero with an ε₂ under 2, or under 5 if that zero is sharp. The strongest peak of energy loss can lie far higher. Over 8 eV ε₁ often grazes zero, so the plasmon can be many eV wide, and another zero could have counted. Its energy hasn't been tested against measurement."], "structure": {"cell": {"a": 12.737, "b": 3.909, "c": 10.99, "beta": 116.56}, "sites": [["Pd", "4i", 0.336, 0, 0.6711], ["Ti", "2a", 0, 0, 0], ["Te", "4i", 0.0012, 0, 0.7491], ["Te", "4i", 0.3279, 0, 0.9147], ["Te", "4i", 0.3246, 0, 0.4227]], "relaxed_in": "r²SCAN+rVV10", "starting_structure": "a calculated one from the Alexandria database"}, "values": {"unscreened_plasma_energy_of_free_electrons_eV": 2.55, "least_unscreened_plasma_energy_over_polarisations_eV": 2.14, "polarisation_of_plasmon_and_onset": "in the direction in which the crystal conducts best", "lowest_plasmon_eV": 17.31, "interband_onset_eV": null, "reflectance_percent": {"450 nm": 54, "550 nm": 49, "633 nm": 52, "650 nm": 52}, "permittivity_at_633_nm": {"ε1": 2.3, "ε2": 21}, "interband_ε2": {"0.5 eV": 32, "0.75 eV": 25, "1 eV": 20, "1.25 eV": 23, "1.5 eV": 19, "2 eV": 20, "3 eV": 13, "5 eV": 4.2}, "colour_CIELAB": {"L*": 76, "a*": 3, "b*": -3, "C*": 4}, "sunlight_absorbed_by_an_opaque_piece_percent": 48, "daylight_through_a_10_nm_film_percent": 25, "width_of_hyperbolic_range_eV": 0.0, "absorption_of_a_small_sphere_in_water_um2_per_um3": {"400 to 700 nm": 15, "700 to 1350 nm": 5.1}, "mean_interband_ε2_from_800_to_2500_nm": 23}, "ground_state": {"method": "r²SCAN+rVV10", "program": "dft", "energy_above_hull_meV_per_atom": 82, "magnetic_order": "none"}, "notes_on_the_results": {"notes": ["The free electrons' plasma energy is 2.55 eV (2.9 along b, 2.5 at 55° from c and 2.1 at 28° from a). The plasmon is given for light polarised in the direction in which the crystal conducts best. That polarisation's ε₁ first rises through zero at 0.81 eV, but with an ε₂ of 18 that is too damped to count as a plasmon. The lowest zero that is sharp, or has little loss, is the plasmon at 17.31 eV.", "Up to 8 eV, the mean ε₂ of the transitions between bands has a local peak of 6.0 at 5.8 eV. For light polarised in the direction in which the crystal conducts best, the ε₂ of the transitions between bands is already over 1 at 0.3 eV, the lowest energy that is looked at, so no onset is given. A clear window, in which it stays under 1 just above the plasmon, is looked for only where the plasmon lies under 5 eV.", "At 633 nm, by axis, ε is −0.89 + 24i nearly perpendicular to the ab plane, 1.4 + 24i along b and 6.5 + 16i at 6° from a. Depending on the polarisation, the reflectance runs from 44 to 57%, a contrast of 13 points.", "Between 0.5 and 5 eV, a small sphere of it in water absorbs with its most prominent peak at 4.20 eV, where its cross-section for each volume is 78 μm² per μm³ and ε is −3.1 + 4.2i for the polarisation that absorbs most. The sphere's plasmon needs ε₁ near −3.5 and a small ε₂.", "From 5.81 eV to 6.62 eV, ε₁ is negative for one polarisation and positive for another, and that is the widest of several such stretches. But to count as hyperbolic it has to be larger in size than ε₂ in both, and no such range is 0.05 eV wide. Within that stretch it comes nearest at 6.05 eV, where ε is −0.46 + 4.8i at 52° from c and 0.60 + 6.2i at 25° from a."]}, "run_times": {"this_property": ["r²SCAN+rVV10 single point with independent-particle optics (9 atoms, 288 k-points, 156 bands, k·p interpolation between the k-points): 3.3 min on 16 vCPUs (Intel Xeon)."]}}